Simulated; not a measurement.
{"formula": "AlF3", "space_group": "R-3c", "property": "a dopant's or impurity's charge states, levels and formation energy", "of": {"defect": "interstitial Si"}, "series": ["Guests between the atoms in AlF3 (R-3c)", "Si between the atoms in different crystals"], "results": {"r²SCAN": {"method": {"name": "r²SCAN supercell at one k-point, searched from several starting structures in PBEsol, corrected for its size, and set against HSE06's band edges, with the energies of the states that are stable or nearly so from a larger supercell of 152 atoms", "program": "VASP 6.6.1 for the supercells and the alignment of the band edges, and our DFT code for the host's permittivities, gap in HSE06 and competing phases, with our own scripts for the search, the relaxations and the size correction", "known_error": "As it's run here, against 10 measured levels of interstitials (all in Si or Ge), this method was 0.08 eV off on average, or 7% of the gap (18% at worst), where guessing mid-gap is 27% off. Any that it didn't find in the gap (2) count as at its edge. That passed our mark. The tests of the method as it's run here weren't blind: the calculation, and our rules for which values count, were refined after results on those cases had been seen, though nothing was fitted to them. Formation energies were checked only for 8 interstitial 3d metals in Si, and were 0.43 eV (16%) from measured ones on average, and mostly too low.", "formation_energies": "They are VASP's, all lowered by 0.07 eV, which is our DFT code's difference from it on single points at a charge of +2, each with its own elements. That is because VASP's PAW files here are lighter. At a charge of +4 the shifted energy still lies about 0.52 eV above our DFT code's."}, "values": {"host_band_gap_in_HSE06_eV": 10.52, "stable_charges": null, "transition_levels": [{"charges": "+4/+2", "above_valence_band_eV": null, "below_conduction_band_eV": null}, {"charges": "+2/0", "above_valence_band_eV": 6.34, "below_conduction_band_eV": 4.18}, {"charges": "0/-1", "above_valence_band_eV": 8.63, "below_conduction_band_eV": 1.89}, {"charges": "-1/-2", "above_valence_band_eV": 9.55, "below_conduction_band_eV": 0.97}], "formation_energy_with_fermi_level_at_valence_band_top_eV": {"+4": null, "+3": -8.55, "+2": -5.61, "+1": 0.96, "0": 7.07, "-1": 15.69, "-2": 25.24}, "formation_energy_with_fermi_level_in_mid_gap_eV": 4.9, "growth_for_these_energies": {"favours_the_defect": "most", "chemical_potentials_from_elements_at_0_K_eV": {"Si": 0.0}, "in_equilibrium_with": ["elemental Si"]}, "unpaired_electrons": {"+4": 0, "+2": 0, "0": 0, "-1": 1, "-2": 0}, "capture_of_a_carrier": {"charge_before": 0, "captures": "hole", "zero_phonon_line_eV": 6.11, "relaxation_energy_eV": 1.88, "mean_phonon_energy_meV": null, "huang_rhys_factor": null, "classical_barrier_to_nonradiative_capture_eV": null, "emission_peak_if_radiative_eV": 4.23, "emission_width_at_300_K_eV": null}}, "bader_charges": {"method": "Bader's partition of r²SCAN's density in our DFT code, on VASP's structures and spins, in units of e. They are usually much smaller than formal charges.", "by_the_cell's_charge": {"+4": {"guest": 3.43, "nearest_neighbours": [{"element": "F", "count": 6, "mean_charge": -0.88, "in_the_perfect_crystal": -0.89}]}, "+2": {"guest": 1.65, "nearest_neighbours": [{"element": "F", "count": 9, "mean_charge": -0.88, "in_the_perfect_crystal": -0.89}]}, "0": {"guest": 0.25, "nearest_neighbours": [{"element": "F", "count": 1, "mean_charge": -0.88, "in_the_perfect_crystal": -0.89}]}, "−1": {"guest": -0.43, "nearest_neighbours": [{"element": "F", "count": 1, "mean_charge": -0.9, "in_the_perfect_crystal": -0.89}]}, "−2": {"guest": -1.1, "nearest_neighbours": [{"element": "F", "count": 1, "mean_charge": -0.91, "in_the_perfect_crystal": -0.89}]}}}, "second_code": {"method": "Our DFT code repeated the stable states in r²SCAN as single points on VASP's structures and spins, with its own PAW files and its own energies of the elements. It then searched each for a lower electronic state, with the spin free and the atoms held. The structures, the band edges, any change in a larger supercell and any hydrogen-like estimate are taken from the first calculation, so those aren't checked.", "levels_above_valence_band": {"(+2/0)": {"VASP_eV": 6.34, "dft_eV": 6.31, "difference_as_percent_of_the_gap": -0.3}, "(0/−1)": {"VASP_eV": 8.63, "dft_eV": 8.64, "difference_as_percent_of_the_gap": 0.2}, "(−1/−2)": {"VASP_eV": 9.55, "dft_eV": 9.55, "difference_as_percent_of_the_gap": 0.1}}, "formation_energy_from_the_elements_in_mid_gap": {"VASP_eV": 4.98, "dft_eV": 4.9, "difference_as_percent": -1.5}, "search_by_charge": {"+4": "It found no state more than 0.05 eV lower.", "+2": "It found no state more than 0.05 eV lower.", "0": "It found no state more than 0.05 eV lower.", "−1": "It found no state more than 0.05 eV lower.", "−2": "It found no state more than 0.05 eV lower."}}, "g0w0": {"method": "Our DFT code ran G₀W₀ from r²SCAN, without spin–orbit coupling, on the host's own cell, with a k-mesh of 3×3×3, and on the defect's closed shells, with the supercell's 64 sites and one k-point. A closed shell's quasiparticle gives the level with the atoms held, and our own code corrects that for the cell's size, taking its charge as a point. VASP's energy of the relaxation that follows is added where an electron leaves, and subtracted where one arrives. A level that takes several electrons at once is the mean of its steps. These levels weren't converged in the cell's size or checked against measurements, and a d or f level can depend strongly on the functional from which G₀W₀ starts.", "host's_gap_eV": 13.68, "levels": {"(+2/0)": {"r²SCAN's_level_as_percent_of_HSE06's_gap": 60, "G₀W₀'s_level_above_its_valence_band_eV": 8.06, "as_percent_of_its_gap": 59, "steps": [{"from_charge": 2, "to_charge": 1, "G₀W₀'s_level_with_the_atoms_held_eV": 10.22, "r²SCAN's_relaxation_energy_eV": 1.9, "change_in_a_larger_supercell_eV": -0.04}, {"from_charge": 0, "to_charge": 1, "G₀W₀'s_level_with_the_atoms_held_eV": 6.12, "r²SCAN's_relaxation_energy_eV": 1.88, "change_in_a_larger_supercell_eV": -0.16, "doubt": "The guest has a host atom's site at a charge of 0 but not at +1, so this relaxation energy includes that rearrangement."}]}, "(0/−1)": {"r²SCAN's_level_as_percent_of_HSE06's_gap": 82, "G₀W₀'s_level_above_its_valence_band_eV": 10.61, "as_percent_of_its_gap": 78, "steps": [{"from_charge": 0, "to_charge": -1, "G₀W₀'s_level_with_the_atoms_held_eV": 12.24, "r²SCAN's_relaxation_energy_eV": 1.43, "change_in_a_larger_supercell_eV": -0.2}]}, "(−1/−2)": {"r²SCAN's_level_as_percent_of_HSE06's_gap": 91, "G₀W₀'s_level_above_its_valence_band_eV": 11.54, "as_percent_of_its_gap": 84, "steps": [{"from_charge": -2, "to_charge": -1, "G₀W₀'s_level_with_the_atoms_held_eV": 9.08, "r²SCAN's_relaxation_energy_eV": 2.36, "change_in_a_larger_supercell_eV": 0.1}]}}}}, "HSE06": {"method": {"name": "HSE06 supercell at one k-point, with the atoms relaxed from where r²SCAN left them after a search in PBEsol, and also from where the other hybrid did, and corrected for its size, with r²SCAN's changes of energy in a larger supercell of 152 atoms", "program": "Our DFT code, after the semilocal runs in VASP 6.6.1, with our own scripts for the search, the relaxations and the size correction", "known_error": "As it's run here, against 9 measured levels of interstitials (all in Si or Ge), this method was 0.13 eV off on average, or 12% of the gap (28% at worst), where guessing mid-gap is 26% off. Any that it didn't find in the gap (2) count as at its edge. That missed our pass mark, since it lacked over a fifth of the levels. It gave no value for 1 more. The tests of the method as it's run here weren't blind: the calculation, and our rules for which values count, were refined after results on those cases had been seen, though nothing was fitted to them."}, "values": {"host_band_gap_eV": 10.54, "stable_charges": null, "transition_levels": [{"charges": "+4/+2", "above_valence_band_eV": null, "below_conduction_band_eV": null}, {"charges": "+2/0", "above_valence_band_eV": 6.32, "below_conduction_band_eV": 4.23}, {"charges": "0/-1", "above_valence_band_eV": 8.68, "below_conduction_band_eV": 1.87}, {"charges": "-1/-2", "above_valence_band_eV": 9.48, "below_conduction_band_eV": 1.07}]}}, "DD-RSH-CAM": {"method": {"name": "DD-RSH-CAM supercell at one k-point, with the atoms relaxed from where r²SCAN left them after a search in PBEsol, and also from where the other hybrid did, and corrected for its size, with r²SCAN's changes of energy in a larger supercell of 152 atoms", "program": "Our DFT code, after the semilocal runs in VASP 6.6.1, with our own scripts for the search, the relaxations and the size correction", "known_error": "As it's run here, against 9 measured levels of interstitials (all in Si or Ge), this method was 0.23 eV off on average, or 20% of the gap (54% at worst), and mostly too high, where guessing mid-gap is 26% off. Any that it didn't find in the gap (2) count as at its edge. That missed our pass mark, since it lacked over a fifth of the levels. It gave no value for 1 more. The tests of the method as it's run here weren't blind: the calculation, and our rules for which values count, were refined after results on those cases had been seen, though nothing was fitted to them."}, "values": {"host_band_gap_eV": 15.53, "stable_charges": null, "transition_levels": [{"charges": "+4/+2", "above_valence_band_eV": null, "below_conduction_band_eV": null}, {"charges": "+2/0", "above_valence_band_eV": 9.44, "below_conduction_band_eV": 6.09}, {"charges": "0/-1", "above_valence_band_eV": 11.99, "below_conduction_band_eV": 3.53}, {"charges": "-1/-2", "above_valence_band_eV": 13.25, "below_conduction_band_eV": 2.28}]}}}, "formation_energy_from_the_elements_in_mid_gap": {"about": "The guest comes from its element at 0 K, and any atom that it replaces returns to its own, so no compound limits their chemical potentials. The Fermi level is in the middle of HSE06's gap, and each method has its own lowest charge there. The elements have r²SCAN's structures and magnetic orders in each method, but for weak moments and moves worth under 0.05 eV, and any change that r²SCAN found in a larger supercell is added in each. Unless it's noted otherwise, the r²SCAN and rev-vdW-DF2 values are VASP's, shifted by our DFT code's difference from it on single points in r²SCAN. The HSE06 value comes from the same code and supercells as its levels, with no dispersion forces. The rev-vdW-DF2 value comes from single points in VASP on r²SCAN's structures and spins, at each charge within 0.5 eV of the lowest in r²SCAN. HSE06's and rev-vdW-DF2's formation energies haven't been checked against measurements.", "r²SCAN": {"program": "VASP, shifted towards our DFT code", "charge": 2, "energy_eV": 4.9}, "HSE06": {"program": "our DFT code", "charge": 2, "energy_eV": 4.96, "by_charge_with_fermi_level_at_valence_band_top_eV": {"+2": -5.58, "0": 7.05, "−1": 15.72, "−2": 25.2}}, "rev-vdW-DF2": {"program": "VASP, shifted towards our DFT code", "charge": 2, "energy_eV": 4.19}, "agreement": {"on_the_sign": "they agree", "spread_eV": 0.77, "spread_as_percent_of_the_mean_size": 16}}, "explaining_quantities": {"about": "These are for the first supercell, and the charges that came out stable, except those whose energy is only an estimate. Each functional relaxes from the last one's structure, and stops once it's predicted to gain under 8 meV more (16 in r²SCAN, after its first step), so distances may be a few hundredths of an Å off its own minimum, or still the last one's. One k-point can split bonds that should be equal, by as much as 6% for a soft centre in a narrow gap, and so a splitting of that size doesn't show a real distortion. A guest's move off its site may be false too. Orbitals are Kohn–Sham ones at the supercell's one k-point, which misses the band edges, and count from that functional's own valence-band top with no correction for the cell's charge, so they aren't transition levels. The nearest atoms needn't all be bonded.", "host_band_edges_on_r²SCAN's_structure_with_the_mean_potentials_aligned": {"r²SCAN": {"valence_band_top_eV": 0.0, "conduction_band_bottom_eV": 9.08}, "HSE06": {"valence_band_top_eV": -1.18, "conduction_band_bottom_eV": 9.34}}, "host_static_permittivity_in_r²SCAN_principal_values": [4.7, 4.7, 5.0], "r²SCAN": {"moments_and_shares": "within VASP's atomic spheres", "by_charge": {"+4": {"is_settled": false, "nearest_atoms_Å": {"F": [1.74, 1.74, 1.74]}, "largest_move_of_a_host_atom_Å": 0.56, "the_cell's_moment_μB": 0, "highest_filled_orbital": {"eV": 0.02, "percent_on_the_guest": 0}, "lowest_empty_orbital": {"eV": 8.14, "percent_on_the_guest": 20}}, "+2": {"is_settled": false, "nearest_atoms_Å": {"F": [2.08, 2.13, 2.17, 2.44, 2.45, 2.47, 2.47, 2.5, 2.5]}, "largest_move_of_a_host_atom_Å": 0.15, "the_cell's_moment_μB": 0, "highest_filled_orbital": {"eV": 1.81, "percent_on_the_guest": 44}, "lowest_empty_orbital": {"eV": 7.17, "percent_on_the_guest": 68}}, "0": {"is_settled": false, "nearest_atoms_Å": {"F": [1.59, 2.51], "Al": [2.27, 2.27]}, "largest_move_of_a_host_atom_Å": 2.16, "the_cell's_moment_μB": 0, "highest_filled_orbital": {"eV": 5.07, "percent_on_the_guest": 41}, "lowest_empty_orbital": {"eV": 7.6, "percent_on_the_guest": 64}}, "-1": {"is_settled": false, "nearest_atoms_Å": {"F": [1.64, 2.65], "Al": [2.21, 2.21]}, "largest_move_of_a_host_atom_Å": 2.15, "the_cell's_moment_μB": 1, "moment_on_the_guest_μB": 0.28, "highest_filled_orbital": {"eV": 7.03, "percent_on_the_guest": 60}, "lowest_empty_orbital": {"eV": 8.89, "percent_on_the_guest": 50}}, "-2": {"is_settled": false, "nearest_atoms_Å": {"Al": [2.32, 2.32, 2.63]}, "largest_move_of_a_host_atom_Å": 2.2, "the_cell's_moment_μB": 0, "highest_filled_orbital": {"eV": 5.95, "percent_on_the_guest": 39}, "lowest_empty_orbital": {"eV": 9.79, "percent_on_the_guest": 20}}}}, "HSE06": {"moments_and_shares": "Hirshfeld's and Voronoi's, in our DFT code", "by_charge": {"+4": {"is_settled": false, "nearest_atoms_Å": {"F": [1.73, 1.73, 1.74]}, "largest_move_of_a_host_atom_Å": 0.59, "the_cell's_moment_μB": 0, "highest_filled_orbital": {"eV": 0.01, "percent_on_the_guest": 0}, "lowest_empty_orbital": {"eV": 9.76, "percent_on_the_guest": 8}}, "+2": {"is_settled": false, "nearest_atoms_Å": {"F": [2.07, 2.12, 2.16, 2.42, 2.43, 2.45, 2.46, 2.48, 2.49]}, "largest_move_of_a_host_atom_Å": 0.14, "the_cell's_moment_μB": 0, "highest_filled_orbital": {"eV": 2.5, "percent_on_the_guest": 47}, "lowest_empty_orbital": {"eV": 8.99, "percent_on_the_guest": 56}}, "0": {"is_settled": false, "nearest_atoms_Å": {"F": [1.58, 2.51], "Al": [2.25, 2.28]}, "largest_move_of_a_host_atom_Å": 2.14, "the_cell's_moment_μB": 0, "highest_filled_orbital": {"eV": 5.72, "percent_on_the_guest": 42}, "lowest_empty_orbital": {"eV": 9.22, "percent_on_the_guest": 55}}, "-1": {"is_settled": false, "nearest_atoms_Å": {"F": [2.62], "Al": [2.2, 2.21]}, "largest_move_of_a_host_atom_Å": 2.13, "the_cell's_moment_μB": 1, "moment_on_the_guest_μB": 0.57, "highest_filled_orbital": {"eV": 7.86, "percent_on_the_guest": 55}, "lowest_empty_orbital": {"eV": 10.33, "percent_on_the_guest": 45}}, "-2": {"is_settled": false, "nearest_atoms_Å": {"Al": [2.31, 2.31, 2.61]}, "largest_move_of_a_host_atom_Å": 2.19, "the_cell's_moment_μB": 0, "highest_filled_orbital": {"eV": 6.61, "percent_on_the_guest": 41}, "lowest_empty_orbital": {"eV": 11.22, "percent_on_the_guest": 23}}}}, "DD-RSH-CAM": {"moments_and_shares": "Hirshfeld's and Voronoi's, in our DFT code", "by_charge": {"+4": {"is_settled": false, "nearest_atoms_Å": {"F": [1.64, 1.7, 1.7, 1.71]}, "largest_move_of_a_host_atom_Å": 0.76, "the_cell's_moment_μB": 0, "highest_filled_orbital": {"eV": -0.06, "percent_on_the_guest": 0}, "lowest_empty_orbital": {"eV": 14.87, "percent_on_the_guest": 4}}, "+2": {"is_settled": false, "nearest_atoms_Å": {"F": [2.12, 2.2, 2.25, 2.41, 2.41, 2.43, 2.45, 2.48, 2.48, 2.61, 2.64]}, "largest_move_of_a_host_atom_Å": 0.12, "the_cell's_moment_μB": 0, "highest_filled_orbital": {"eV": 3.11, "percent_on_the_guest": 53}, "lowest_empty_orbital": {"eV": 13.47, "percent_on_the_guest": 58}}, "0": {"is_settled": false, "nearest_atoms_Å": {"F": [1.56, 2.56], "Al": [2.26, 2.26]}, "largest_move_of_a_host_atom_Å": 2.24, "the_cell's_moment_μB": 0, "highest_filled_orbital": {"eV": 7.34, "percent_on_the_guest": 44}, "lowest_empty_orbital": {"eV": 13.85, "percent_on_the_guest": 56}}, "-1": {"is_settled": false, "nearest_atoms_Å": {"F": [1.61, 2.66], "Al": [2.21, 2.21]}, "largest_move_of_a_host_atom_Å": 2.24, "the_cell's_moment_μB": 1, "moment_on_the_guest_μB": 0.59, "highest_filled_orbital": {"eV": 9.82, "percent_on_the_guest": 58}, "lowest_empty_orbital": {"eV": 15.31, "percent_on_the_guest": 45}}, "-2": {"is_settled": false, "nearest_atoms_Å": {"F": [1.65], "Al": [2.26, 2.31, 2.49]}, "largest_move_of_a_host_atom_Å": 2.31, "the_cell's_moment_μB": 0, "highest_filled_orbital": {"eV": 9.08, "percent_on_the_guest": 44}, "lowest_empty_orbital": {"eV": 16.24, "percent_on_the_guest": 25}}}}}, "structure": {"host": {"relaxed_in": "r²SCAN", "relaxed_by": "our DFT code", "cell": {"a": 4.884, "c": 12.484}, "sites": [["Al", "6b", 0, 0, 0], ["F", "18e", 0.4135, 0, 0.25]], "starting_structure": "a measured one from the Crystallography Open Database"}, "defect_in_r²SCAN": {"supercell_vectors_Å": [[-4.884, -8.459, 0.0], [-9.768, 0.0, 0.0], [-4.884, -2.82, -8.323]], "the_16_nearest_atoms_from_the_guest_by_charge_Å": {"+4, not settled": [["F", -0.73, 1.27, -0.8], ["F", -0.72, -1.29, -0.78], ["F", 1.48, 0.0, -0.78], ["F", -1.32, 0.16, 1.12], ["F", 0.52, -1.2, 1.15], ["F", 0.79, 1.06, 1.14], ["Al", 0.01, -0.01, 2.7], ["F", -2.87, 0.06, -0.92], ["F", 1.51, 2.45, -0.91], ["F", 1.39, -2.53, -0.9], ["Al", -2.7, 1.47, 0.14], ["Al", 2.65, 1.59, 0.14], ["Al", 0.06, -3.1, 0.13], ["F", 1.0, -1.11, -2.97], ["F", 0.46, 1.41, -2.98], ["F", -1.45, -0.33, -2.98]], "+2, not settled": [["F", -2.08, 0.0, 0.0], ["F", 1.09, -1.84, -0.01], ["F", 1.1, 1.87, 0.0], ["F", -0.36, -1.37, 1.99], ["F", -0.98, -1.02, -2.01], ["F", -0.35, 1.4, -2.0], ["F", -0.98, 1.04, 2.01], ["F", 1.43, 0.38, 2.02], ["F", 1.43, -0.35, -2.02], ["F", -1.37, -2.42, -0.01], ["F", -1.37, 2.44, 0.0], ["F", 2.83, 0.01, 0.0], ["Al", -2.52, -1.48, -1.09], ["Al", -2.52, 1.5, 1.08], ["Al", 0.03, -2.94, 1.08], ["Al", 0.03, 2.96, -1.08]], "0, not settled": [["F", -1.59, 0.03, -0.01], ["Al", 0.99, -1.65, -1.19], ["Al", 1.0, 1.67, 1.17], ["F", -0.91, -1.33, 1.93], ["F", -0.92, 1.35, -1.96], ["F", -0.45, 1.36, 2.35], ["F", -0.45, -1.33, -2.37], ["F", -0.01, -2.83, -0.11], ["F", -0.01, 2.83, 0.08], ["F", 1.99, 0.41, 2.1], ["F", 1.99, -0.39, -2.11], ["F", 2.39, -1.74, -0.01], ["F", 2.4, 1.77, 0.0], ["F", -2.53, -2.03, -0.06], ["F", -2.54, 2.06, 0.02], ["Al", -1.43, -2.91, 1.02]], "-1, not settled": [["F", -1.6, 0.19, -0.32], ["Al", 0.96, -1.49, -1.32], ["Al", 0.94, 1.76, 0.97], ["F", -1.15, -1.37, 1.96], ["F", -0.53, 1.58, 2.23], ["F", -0.49, -1.17, -2.51], ["F", 2.02, 0.57, 1.95], ["F", -0.03, -2.85, -0.29], ["F", 2.44, -1.63, -0.21], ["F", -1.03, 1.58, -2.26], ["F", -0.03, 2.95, -0.13], ["F", 1.98, -0.28, -2.3], ["F", 2.4, 1.89, -0.15], ["F", -2.52, -1.88, -0.24], ["Al", -1.45, -2.8, 0.84], ["Al", -1.46, 0.18, 2.94]], "-2, not settled": [["F", -1.29, 0.55, -0.92], ["Al", 1.19, 1.9, 0.61], ["Al", 1.24, -1.22, -1.53], ["Al", -1.01, 0.33, 2.4], ["Al", -0.99, -2.45, 0.54], ["F", -0.2, 2.05, 1.87], ["F", -2.21, -1.61, -0.6], ["F", -0.82, -1.6, 2.18], ["F", 0.47, -2.75, -0.65], ["F", -0.16, -0.85, -2.77], ["F", 2.32, 0.75, 1.6], ["F", -2.56, 0.72, 1.49], ["F", 0.27, 3.04, -0.57], ["F", 2.76, -1.37, -0.5], ["F", -0.7, 1.88, -2.73], ["F", -2.3, 2.5, -0.51]]}}}, "notes": {"on all the methods": ["Charges from +4 to −2 were calculated, in a supercell of 64 atoms whose images lie 9.8 Å apart. There, at one mean-value k-point, away from Γ, VASP relaxed 115 defect structures with PBEsol, and then, with r²SCAN, the best at each charge that the defect held. A relaxation stops, often at its first step in the second functional, once it is predicted to gain under 4 meV more in the first or 8 meV in the second (16 after its first step), and that gain is counted. One that runs out of steps may have up to 50 meV left. The size correction (after Kumagai and Oba) uses a static permittivity of 4.7 to 5.0 by axis. Of the structures in PBEsol, 72 began from random places, at charges of +4, +2, +1, 0, −1 and −2, and one of these came to no usable end. Where PBEsol left other forms near the best there, the lowest few were relaxed in r²SCAN too. Last, twelve in PBEsol began from the best structure of a nearby charge. That stage found no clearly lower state that is counted. Since the first supercell's size can decide between close structures, five more of them, at charges of +4, +2 and 0, were relaxed in r²SCAN in a larger one too. No clearly lower state came of that.", "At a charge of +4 the search's last stage found a form 0.5 eV lower in PBEsol. It isn't counted, since it moved atoms too far out for this cell, may have distorted the crystal as a whole, or didn't settle in r²SCAN, so such a state isn't ruled out, and the energy and levels at that charge may be off by as much.", "Only its likeliest places and some random ones were calculated, so a lower one may have been missed.", "A guest that takes a host atom's site, and leaves that atom between the others, can count as this defect too, but the search often misses such forms. The values aren't compared with those of the two as separate defects, which may cost less.", "At a charge of 0 and −1 it has in effect taken one F's site in the first supercell, so the atom without a site is the host's.", "Only the nearest neighbours are listed, so longer bonds may be left out.", "Every value leaves out spin–orbit coupling, which in r²SCAN hardly changes the host's gap.", "The host was relaxed with its symmetry kept. On a coarser k-mesh that both codes took, VASP's gap with the supercell's PAW files differs from our DFT code's in HSE06 by −0.041 eV (−0.4%), and in DD-RSH-CAM by −0.172 eV (−1.1%). The conduction-band bottom is set by our DFT code's gap, so depths below it from VASP's cells would change by as much against VASP's own.", "DD-RSH-CAM's share of exact exchange comes from the electronic permittivity in r²SCAN, and wasn't made self-consistent. Fitted to the screening in the random-phase approximation on r²SCAN's bands, its inverse range is 1.55 Å⁻¹.", "The search can still miss a lower structure. In 91 settled defects of a random sample, twelve further random starting structures at each charge that they held lowered the least energy at some Fermi level by over 0.1 eV in 11, in r²SCAN's first supercell. The median of those falls was 0.4 eV (17% of the gap), and the largest 1.9 eV. Counting unstable charges too, 27 of 424 states fell by over 0.1 eV. This record's values include no such further random structures.", "To scale any error here, 0.1 eV is 0.95% of this crystal's gap in HSE06. The tests and other runs of ours that the methods' notes cite mostly used earlier builds of the programs."], "on r²SCAN": ["In r²SCAN the two codes differ on the level (+4/+2) by 0.26 eV, or 2% of the gap.", "Aligned by the mean electrostatic potential, HSE06's valence-band top lies 1.18 eV below r²SCAN's, and its conduction-band bottom 0.26 eV above r²SCAN's, whose gap is 9.08 eV with the supercell's settings. Unless it is said below, a deep level stays put while those edges move, so its depth changes by that edge's shift.", "With r²SCAN, VASP also relaxed the states that are stable or nearly so in a larger supercell, of 152 atoms whose images lie 12.5 Å apart, and corrected them likewise. That changed their energies by +0.34 eV at +4, +0.05 eV at +3, 0.00 eV at +2, −0.04 eV at +1, −0.20 eV at 0, −0.40 eV at −1 and −0.30 eV at −2. The results include those changes, while the structures and the relaxation that follows a capture are the first cell's. Any other charge takes the change of the nearest one that was repeated. Counting from the valence-band top, the first cell alone gave (+4/+2) at 3.75 eV; (+2/0) at 6.44 eV; (0/−1) at 8.83 eV; (−1/−2) at 9.44 eV. Not all of that is settled. A still larger cell might move (+4/+2), (+2/0), (0/−1) and (−1/−2) by up to as much again, either way.", "The level (+2/0) takes more than one electron at once (negative U), and there the charge +1 lies 0.23 eV higher.", "At a charge of +2, it has 9 F at 2.08 to 2.50 Å. At a charge of 0, it has 1 F at 1.59 Å, and one F atom has moved 2.2 Å off its site. At a charge of −1, with one unpaired electron and 64% of the atoms' spin on one Si, it has 1 F at 1.64 Å, and one F atom has moved 2.1 Å off its site.", "At a charge of 0 the defect can capture a hole from the valence-band top, which frees 6.11 eV. The atoms then rearrange, by 13.6 amu^½ Å in mass-weighted distance, and give 1.88 eV to phonons, so the emission peaks at 4.23 eV. Of that relaxation, 0.65 eV is the correction for the cell's size, mostly for the ions' polarisation beyond it. The motion and its forces are only those within the cell. An atom moves by 1.5 Å or more, even to the nearest copy of the final structure. Any error in HSE06's gap passes into these energies. So this capture's relaxation probably includes a step from one well to another, which one pair of parabolas doesn't describe, and no phonon energy, Huang–Rhys factor, barrier or width is given. This capture is at the level (+1/0), 6.11 eV above the valence-band top and 4.41 eV below the conduction-band bottom. That isn't among the levels above, since the state at a charge of +1 misses being stable by 0.23 eV where it comes nearest. In that state, with one unpaired electron and 69% of the atoms' spin on one Si, it has 3 F at 2.15 Å. The hole is taken from its band's edge, though by this method it first traps itself in this crystal, by 1.62 eV, which would lower the zero-phonon line by as much. In our tests of an earlier version of this method in GaN, emission peaks were 0.15 to 0.9 eV too low, or 4 to 26% of its gap. The guest has a host atom's site at a charge of 0 but not at +1, so the zero-phonon line and any relaxation energy include that rearrangement, which a capture may not bring about.", "At a charge of +4 a lower form was found that couldn't be counted, so its energy and levels aren't settled.", "These numbers aren't settled, and are only for information. The charges that came out stable are +4, +2, 0, −1 and −2. With the Fermi level at the valence-band top, the formation energy came out at −12.77 eV at a charge of +4. Counted from the valence-band top, the runs put the level (+4/+2) at 3.58 eV.", "With the Fermi level less than 2.81 eV above the valence-band top its energy is below zero, so it would form until it had pushed the Fermi level back.", "The size correction reaches 7.4 eV in the first supercell, so the energy at a charge of +4, +3 and +2 is less sure. HSE06 often makes so wide a gap too narrow, by a few tenths of an eV or, in the widest, by over 2 eV, so levels may lie further from one edge or both than is given, and one just inside the true gap may be missed. The edges' error also passes into the formation energies of charged states, and of those with a shallow or localised carrier.", "The chemical potentials rest on energies at 0 K in r²SCAN, by our DFT code, of the elements, the host and any competing phases, each relaxed within its symmetry and searched for lower magnetic states in small cells. Those phases were picked from lists of known and predicted crystals by earlier calculations and learned potentials' estimates, so one may have been missed. Unmeasured cells that seem to be only the host with a little of the guest weren't counted."], "on HSE06": ["Our DFT code then relaxed the perfect cell and nine of the defect's structures in HSE06, on the same lattice. The perfect cell's atoms moved by up to 0.01 Å, which gained 0.02 eV, and the defect's structures were given the same moves beforehand. The valence-band top and the gap of 10.54 eV are HSE06's by our DFT code for the crystal's own cell, whose atoms were relaxed likewise, but on a k-mesh and with its symmetry kept. That widened the gap by 0.03 eV.", "The study in r²SCAN has these doubts. At a charge of +4 a lower form was found that couldn't be counted, so its energy and levels aren't settled. The hybrid started only from its structures and what those became in the other hybrid, so a level beside a charge of +4 isn't settled here either.", "At each structure's end our DFT code searched for a lower electronic state, with the net spin free. The atoms were held in that search, so it can miss a state that is lower only once they have moved. For the states that count it found none more than 0.03 eV lower.", "At a charge of +4 the defect was also relaxed from the structure and spin that it has in DD-RSH-CAM, which gave no clearly lower state that it holds tightly. At a charge of −2 the defect was also relaxed from the structure and spin that it has in DD-RSH-CAM, which gave no clearly lower state that it holds tightly.", "With r²SCAN, VASP also relaxed the states that are stable or nearly so in a larger supercell, of 152 atoms whose images lie 12.5 Å apart, and corrected them likewise. That changed their energies by +0.34 eV at +4, +0.05 eV at +3, 0.00 eV at +2, −0.04 eV at +1, −0.20 eV at 0, −0.40 eV at −1 and −0.30 eV at −2. HSE06 wasn't run in that cell, and its energies at those charges are given the same changes. A still larger cell might move a level by up to as much again, either way. Any other charge takes the change of the nearest one that was repeated.", "As the Fermi level rises through the gap, the defect's charge seems to go from +4 to +2, then 0, then −1, then −2. (+4/+2) isn't settled, and came out 3.74 eV above the valence-band top and 6.80 eV below the conduction-band bottom. It takes more than one electron at once (negative U), and there the charge +3 lies 0.78 eV higher. (+2/0) lies 6.32 eV above the valence-band top and 4.23 eV below the conduction-band bottom. It takes more than one electron at once (negative U), and there the charge +1 lies 0.31 eV higher. (0/−1) lies 8.68 eV above the valence-band top and 1.87 eV below the conduction-band bottom. (−1/−2) lies 9.48 eV above the valence-band top and 1.07 eV below the conduction-band bottom.", "Counting from the valence-band top, the study from r²SCAN's energies, in HSE06's gap of 10.52 eV on r²SCAN's structure, has (+4/+2) at 3.58 eV; (+2/0) at 6.34 eV; (0/−1) at 8.63 eV; (−1/−2) at 9.55 eV. Not all of that study's levels are settled.", "At a charge of +2, it has 9 F at 2.07 to 2.49 Å. At a charge of 0, it has 1 F at 1.58 Å, and one F atom has moved 2.1 Å off its site.", "The defect's own relaxation in HSE06 gained 0.03 eV at +4, 0.04 eV at +3, 0.01 eV at +2, 0.01 eV at +1, 0.01 eV at 0, 0.02 eV at −1 and 0.02 eV at −2.", "The following capture's numbers are only for information, and aren't settled, since one of its two states isn't counted as stable. At a charge of 0 the defect can capture a hole from the valence-band top, which frees 6.01 eV. The atoms then rearrange, by 13.5 amu^½ Å in mass-weighted distance, and give 1.84 eV to phonons, so the emission peaks at 4.16 eV. Of that relaxation, 0.66 eV is the correction for the cell's size, mostly for the ions' polarisation beyond it. The motion and its forces are only those within the cell. An atom moves by 1.5 Å or more, even to the nearest copy of the final structure. Any error in HSE06's gap passes into these energies. So this capture's relaxation probably includes a step from one well to another, which one pair of parabolas doesn't describe, and no phonon energy, Huang–Rhys factor, barrier or width is given. This capture is at the level (+1/0), 6.01 eV above the valence-band top and 4.54 eV below the conduction-band bottom. That isn't among the levels above, since the state at a charge of +1 misses being stable by 0.31 eV where it comes nearest. In that state, with one unpaired electron and 62% of the atoms' spin on one Si, it has 3 F at 2.15 Å. The guest has a host atom's site at a charge of 0 but not at +1, so the zero-phonon line and any relaxation energy include that rearrangement, which a capture may not bring about.", "HSE06 often makes so wide a gap too narrow, by a few tenths of an eV or, in the widest, by over 2 eV, so levels may lie further from one edge or both than is given, and one just inside the true gap may be missed."], "on DD-RSH-CAM": ["Our DFT code then relaxed the perfect cell and nine of the defect's structures in DD-RSH-CAM, on the same lattice. The perfect cell's atoms moved by up to 0.14 Å, which gained 0.98 eV, and the defect's structures were given the same moves beforehand. The valence-band top and the gap of 15.53 eV are DD-RSH-CAM's by our DFT code for the crystal's own cell, whose atoms were relaxed likewise, but on a k-mesh and with its symmetry kept. That widened the gap by 0.12 eV. DD-RSH-CAM's share of exact exchange falls from 100% at short range to 51% at long range, which is the inverse of the crystal's electronic permittivity, and is half way between at 0.3 Å.", "The study in r²SCAN has these doubts. At a charge of +4 a lower form was found that couldn't be counted, so its energy and levels aren't settled. The hybrid started only from its structures and what those became in the other hybrid, so a level beside a charge of +4 isn't settled here either.", "At each structure's end our DFT code searched for a lower electronic state, with the net spin free. The atoms were held in that search, so it can miss a state that is lower only once they have moved. For the states that count it found none more than 0.03 eV lower.", "At a charge of +4 the defect was also relaxed from the structure and spin that it has in HSE06, which gave no clearly lower state that it holds tightly. At a charge of −2 the defect was also relaxed from the structure and spin that it has in HSE06, which gave the state that counts, whose gain on relaxing is from there.", "With r²SCAN, VASP also relaxed the states that are stable or nearly so in a larger supercell, of 152 atoms whose images lie 12.5 Å apart, and corrected them likewise. That changed their energies by +0.34 eV at +4, +0.05 eV at +3, 0.00 eV at +2, −0.04 eV at +1, −0.20 eV at 0, −0.40 eV at −1 and −0.30 eV at −2. DD-RSH-CAM wasn't run in that cell, and its energies at those charges are given the same changes. A still larger cell might move a level by up to as much again, either way. Any other charge takes the change of the nearest one that was repeated.", "As the Fermi level rises through the gap, the defect's charge seems to go from +4 to +2, then 0, then −1, then −2. (+4/+2) isn't settled, and came out 7.13 eV above the valence-band top and 8.39 eV below the conduction-band bottom. It takes more than one electron at once (negative U), and there the charge +3 lies 0.86 eV higher. (+2/0) lies 9.44 eV above the valence-band top and 6.09 eV below the conduction-band bottom. It takes more than one electron at once (negative U), and there the charge +1 lies 0.21 eV higher. (0/−1) lies 11.99 eV above the valence-band top and 3.53 eV below the conduction-band bottom. (−1/−2) lies 13.25 eV above the valence-band top and 2.28 eV below the conduction-band bottom.", "Counting from the valence-band top, the study from r²SCAN's energies, in HSE06's gap of 10.5 eV, has (+4/+2) at 3.58 eV; (+2/0) at 6.34 eV; (0/−1) at 8.63 eV; (−1/−2) at 9.55 eV. That puts (+4/+2) 6.94 eV, (+2/0) 4.18 eV, (0/−1) 1.89 eV and (−1/−2) 0.97 eV below HSE06's conduction-band bottom. Not all of that study's levels are settled.", "At a charge of +2, it has 9 F at 2.12 to 2.48 Å. At a charge of 0, it has 1 F at 1.56 Å, and one F atom has moved 2.2 Å off its site. At a charge of −1, with one unpaired electron and 60% of the atoms' spin on one Si, it has 1 F at 1.61 Å, and one F atom has moved 2.2 Å off its site. At a charge of −2, it has 1 F at 1.65 Å, and one F atom has moved 2.3 Å off its site.", "The defect's own relaxation in DD-RSH-CAM gained 1.10 eV at +4, 0.37 eV at +3, 0.14 eV at +2, 0.13 eV at +1, 0.51 eV at 0, 0.45 eV at −1 and 0.47 eV at −2.", "The following capture's numbers are only for information, and aren't settled, since one of its two states isn't counted as stable. At a charge of 0 the defect can capture a hole from the valence-band top, which frees 9.23 eV. The atoms then rearrange, by 13.9 amu^½ Å in mass-weighted distance, and give 1.97 eV to phonons, so the emission peaks at 7.25 eV. Of that relaxation, 0.68 eV is the correction for the cell's size, mostly for the ions' polarisation beyond it. The motion and its forces are only those within the cell. An atom moves by 1.5 Å or more, even to the nearest copy of the final structure. Any error in DD-RSH-CAM's gap passes into these energies. So this capture's relaxation probably includes a step from one well to another, which one pair of parabolas doesn't describe, and no phonon energy, Huang–Rhys factor, barrier or width is given. This capture is at the level (+1/0), 9.23 eV above the valence-band top and 6.30 eV below the conduction-band bottom. That isn't among the levels above, since the state at a charge of +1 misses being stable by 0.21 eV where it comes nearest. In that state, with one unpaired electron and 64% of the atoms' spin on one Si, it has 12 F at 2.21 to 2.67 Å. The guest has a host atom's site at a charge of 0 but not at +1, so the zero-phonon line and any relaxation energy include that rearrangement, which a capture may not bring about.", "In our tests on seven alkali halides, DD-RSH-CAM's gap was within 0.45 eV of the measured one in five, and 0.8 and 1.3 eV too wide in the two fluorides. So this gap may be too wide, and levels may lie nearer one edge or both than is given."]}, "run_times": ["HSE06 single point, with a search for lower states, in our DFT code, 2 runs (64 to 65 atoms): 109 to 549 s each on 8 vCPUs (AMD EPYC, Intel Xeon).", "HSE06 relaxation, with a search for lower states, in our DFT code, 11 runs (64 to 65 atoms): 71 to 530 s each on 8 vCPUs (AMD EPYC, Intel Xeon).", "HSE06 band edges of the host in our DFT code (8 atoms): 6 s on 16 vCPUs (AMD EPYC).", "HSE06 relaxation of the host's own cell in our DFT code (8 atoms): 19 s on 8 vCPUs (AMD EPYC).", "HSE06 band edges of the host in our DFT code (8 atoms): 10 s on 8 vCPUs (AMD EPYC).", "DD-RSH-CAM single point, with a search for lower states, in our DFT code, 2 runs (64 to 65 atoms): 190 to 313 s each on 8 vCPUs (AMD EPYC).", "DD-RSH-CAM relaxation, with a search for lower states, in our DFT code, 13 runs (64 to 65 atoms): 182 to 987 s each on 8 vCPUs (AMD EPYC, Intel Xeon).", "DD-RSH-CAM band edges of the host in our DFT code (8 atoms): 11 s on 16 vCPUs (AMD EPYC).", "DD-RSH-CAM relaxation of the host's own cell in our DFT code (8 atoms): 32 s on 8 vCPUs (AMD EPYC).", "DD-RSH-CAM band edges of the host in our DFT code (8 atoms): 18 s on 8 vCPUs (AMD EPYC).", "HSE06 single point of a reference in our DFT code (2 atoms): 11 s on 8 vCPUs (AMD EPYC).", "r²SCAN single point, with a search for lower states, in our DFT code, 6 runs (64 to 65 atoms): 21 to 45 s each on 8 vCPUs (AMD EPYC).", "r²SCAN single point of a reference in our DFT code (2 atoms): 2 s on 8 vCPUs (AMD EPYC).", "G₀W₀ of the host in our DFT code (8 atoms): 5 s on 16 vCPUs (AMD EPYC).", "G₀W₀ of a doped supercell in our DFT code, 4 runs (65 atoms): 31 to 94 s each on 16 vCPUs (AMD EPYC, Intel Xeon)."]}